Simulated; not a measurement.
{"series": "AlN with n Be on cation sites and n Hf on cation sites, in a cell of 48 formula units, stress-free", "what_changes": "the number n", "about": "These values are gathered from the members' own records, and the series may have further members that aren't given here. A pair of members is compared in the methods that have both. The methods disagree on it if two put it in opposite orders, each by more than any stated margin, and it's otherwise too close to tell if one is within that margin. Signs are counted likewise. A percentage is null where the mean size is within the margin. Agreement between methods doesn't show that they're right.", "quantities": [{"quantity": "the rock salt phase's energy over the wurtzite phase's, in meV per formula unit", "methods_and_checks": ["DFT, from structures that the learned potential PET-MAD proposed. Each semilocal functional has its own relaxations, and any other method is a single point on those of r²SCAN+rVV10. Rock salt's cations are always quasi-random. The nearest checks against measurements follow, for r²SCAN+rVV10. The dopant's share past which rock salt is lower than wurtzite, against where it first appears in films: 33% off on 4 values (mark 25%). This missed our marks. It's 49% against 35 to 40% in AlScN, 37% against 58% in ZnMgO, and 19% against 30% in AlCrN."], "members": [{"member": "n = 0 (Al48N48)", "r²SCAN+rVV10": 300.9, "r²SCAN": 342.2, "PBEsol": 208.7, "LDA": 194.0, "HSE06": 290.4, "RPA@r²SCAN": 313.4}, {"member": "n = 2 (Al44Be2Hf2N48)", "r²SCAN+rVV10": 298.8, "r²SCAN": 339.3, "PBEsol": 208.2, "LDA": 195.4, "HSE06": 289.6}, {"member": "n = 4 (Al40Be4Hf4N48)", "r²SCAN+rVV10": 264.1, "r²SCAN": 303.7, "PBEsol": 178.0, "LDA": 165.7, "HSE06": 256.0}, {"member": "n = 6 (Al36Be6Hf6N48)", "r²SCAN+rVV10": 234.1, "r²SCAN": 271.6, "PBEsol": 155.2, "LDA": 144.0, "HSE06": 227.5}, {"member": "n = 8 (Al32Be8Hf8N48)", "r²SCAN+rVV10": 225.0, "r²SCAN": 261.4, "PBEsol": 149.5, "LDA": 138.8, "HSE06": 219.9}, {"member": "n = 12 (Al24Be12Hf12N48)", "note": "The wurtzite phase isn't kept in PBEsol and LDA.", "r²SCAN+rVV10": 193.7, "r²SCAN": 224.9, "HSE06": 192.9}], "agreement": {"margin": 2.0, "all methods": {"on_each_member's_sign": {"agree": 6, "disagree": 0}, "on_each_pair's_order": {"agree": 14, "disagree": 0, "too_close_to_tell": 1}}, "r²SCAN against r²SCAN+rVV10": {"on_each_member's_sign": {"agree": 6, "disagree": 0}, "on_each_pair's_order": {"agree": 15, "disagree": 0}, "mean_difference": 37.8, "mean_absolute_difference_as_percent_of_the_mean_size": 14.9, "mean_absolute_difference_in_changes_between_members_as_percent_of_their_mean_size": 8.2}, "HSE06 against r²SCAN+rVV10": {"on_each_member's_sign": {"agree": 6, "disagree": 0}, "on_each_pair's_order": {"agree": 14, "disagree": 0, "too_close_to_tell": 1}, "mean_difference": -6.72, "mean_absolute_difference_as_percent_of_the_mean_size": 2.7, "mean_absolute_difference_in_changes_between_members_as_percent_of_their_mean_size": 7.9}, "PBEsol against r²SCAN+rVV10": {"on_each_member's_sign": {"agree": 5, "disagree": 0}, "on_each_pair's_order": {"agree": 9, "disagree": 0, "too_close_to_tell": 1}, "mean_difference": -84.7, "mean_absolute_difference_as_percent_of_the_mean_size": 32.0, "mean_absolute_difference_in_changes_between_members_as_percent_of_their_mean_size": 20.8}, "LDA against r²SCAN+rVV10": {"on_each_member's_sign": {"agree": 5, "disagree": 0}, "on_each_pair's_order": {"agree": 9, "disagree": 0, "too_close_to_tell": 1}, "mean_difference": -97.0, "mean_absolute_difference_as_percent_of_the_mean_size": 36.7, "mean_absolute_difference_in_changes_between_members_as_percent_of_their_mean_size": 25.3}}}, {"quantity": "the wurtzite phase's gap, in eV", "methods_and_checks": ["DFT, from structures that the learned potential PET-MAD proposed. Each semilocal functional has its own relaxations, and any other method is a single point on those of r²SCAN+rVV10. The gap counts a defect's level. The nearest checks against measurements follow. The HSE06 gap, against AlScN, AlBN, AlYN and ZnMgO films: 12% off on 13 values (mark 10%); the changes are 39% off; 7 of 8 go the right way. This missed our marks."], "members": [{"member": "n = 0 (Al48N48)", "r²SCAN+rVV10": 4.89, "r²SCAN": 4.9, "PBEsol": 4.11, "LDA": 4.42, "HSE06": 5.63, "G₀W₀@r²SCAN": 6.42}, {"member": "n = 2 (Al44Be2Hf2N48)", "r²SCAN+rVV10": 4.52, "r²SCAN": 4.55, "PBEsol": 3.87, "LDA": 3.96, "HSE06": 5.31}, {"member": "n = 4 (Al40Be4Hf4N48)", "r²SCAN+rVV10": 3.26, "r²SCAN": 3.29, "PBEsol": 2.8, "LDA": 2.79, "HSE06": 4.02}, {"member": "n = 6 (Al36Be6Hf6N48)", "r²SCAN+rVV10": 2.83, "r²SCAN": 2.86, "PBEsol": 2.4, "LDA": 2.37, "HSE06": 3.6}, {"member": "n = 8 (Al32Be8Hf8N48)", "r²SCAN+rVV10": 2.91, "r²SCAN": 2.94, "PBEsol": 2.46, "LDA": 2.39, "HSE06": 3.68}, {"member": "n = 12 (Al24Be12Hf12N48)", "note": "The wurtzite phase isn't kept in PBEsol and LDA.", "r²SCAN+rVV10": 2.71, "r²SCAN": 2.79, "HSE06": 3.48}], "agreement": {"margin": 0.03, "all methods": {"on_each_member's_sign": {"agree": 6, "disagree": 0}, "on_each_pair's_order": {"agree": 14, "disagree": 0, "too_close_to_tell": 1}}, "r²SCAN against r²SCAN+rVV10": {"on_each_member's_sign": {"agree": 6, "disagree": 0}, "on_each_pair's_order": {"agree": 15, "disagree": 0}, "mean_difference": 0.035, "mean_absolute_difference_as_percent_of_the_mean_size": 1.0, "mean_absolute_difference_in_changes_between_members_as_percent_of_their_mean_size": 2.1}, "HSE06 against r²SCAN+rVV10": {"on_each_member's_sign": {"agree": 6, "disagree": 0}, "on_each_pair's_order": {"agree": 15, "disagree": 0}, "mean_difference": 0.767, "mean_absolute_difference_as_percent_of_the_mean_size": 21.8, "mean_absolute_difference_in_changes_between_members_as_percent_of_their_mean_size": 1.7}, "PBEsol against r²SCAN+rVV10": {"on_each_member's_sign": {"agree": 5, "disagree": 0}, "on_each_pair's_order": {"agree": 10, "disagree": 0}, "mean_difference": -0.554, "mean_absolute_difference_as_percent_of_the_mean_size": 15.0, "mean_absolute_difference_in_changes_between_members_as_percent_of_their_mean_size": 15.7}, "LDA against r²SCAN+rVV10": {"on_each_member's_sign": {"agree": 5, "disagree": 0}, "on_each_pair's_order": {"agree": 9, "disagree": 0, "too_close_to_tell": 1}, "mean_difference": -0.496, "mean_absolute_difference_as_percent_of_the_mean_size": 13.5, "mean_absolute_difference_in_changes_between_members_as_percent_of_their_mean_size": 4.4}}}, {"quantity": "the barrier to uniform reversal by the layered hexagonal structure, in meV per formula unit", "methods_and_checks": ["DFT, from structures that the learned potential PET-MAD proposed. Each semilocal functional has its own relaxations, and any other method is a single point on those of r²SCAN+rVV10. A barrier is its top over the starting state, so it leaves out the larger climb from any lower structure on the way. Barriers have no measured values. The nearest checks against measurements follow, for r²SCAN+rVV10. The steepest slope of a uniform reversal's energy against its polarisation, in stress-free cells, against alloy films' coercive fields: 4.0 times as large on 9 values (mark 50%). This missed our marks. In clamped AlScN it's 6 times. Films switch by nuclei and moving walls. That slope's relative changes, against those of coercive fields: the changes are 39% off; 12 of 14 go the right way. This met our marks."], "members": [{"member": "n = 0 (Al48N48)", "r²SCAN+rVV10": 226.2, "r²SCAN": 234.8, "PBEsol": 194.5, "LDA": 194.1, "HSE06": 223.6, "RPA@r²SCAN": 243.0}, {"member": "n = 2 (Al44Be2Hf2N48)", "r²SCAN+rVV10": 202.2, "r²SCAN": 211.2, "PBEsol": 169.7, "LDA": 168.1, "HSE06": 199.5}, {"member": "n = 4 (Al40Be4Hf4N48)", "r²SCAN+rVV10": 175.4, "r²SCAN": 184.1, "PBEsol": 143.2, "LDA": 141.1, "HSE06": 172.4}, {"member": "n = 6 (Al36Be6Hf6N48)", "r²SCAN+rVV10": 168.1, "r²SCAN": 175.7, "PBEsol": 136.3, "LDA": 135.0, "HSE06": 165.5}, {"member": "n = 8 (Al32Be8Hf8N48)", "r²SCAN+rVV10": 163.1, "r²SCAN": 170.3, "PBEsol": 132.3, "LDA": 132.1, "HSE06": 160.5}, {"member": "n = 12 (Al24Be12Hf12N48)", "note": "The wurtzite phase isn't kept in PBEsol and LDA.", "r²SCAN+rVV10": 142.5, "r²SCAN": 148.9, "HSE06": 142.4}], "agreement": {"margin": 2.0, "all methods": {"on_each_member's_sign": {"agree": 6, "disagree": 0}, "on_each_pair's_order": {"agree": 15, "disagree": 0}}, "r²SCAN against r²SCAN+rVV10": {"on_each_member's_sign": {"agree": 6, "disagree": 0}, "on_each_pair's_order": {"agree": 15, "disagree": 0}, "mean_difference": 7.92, "mean_absolute_difference_as_percent_of_the_mean_size": 4.4, "mean_absolute_difference_in_changes_between_members_as_percent_of_their_mean_size": 3.4}, "HSE06 against r²SCAN+rVV10": {"on_each_member's_sign": {"agree": 6, "disagree": 0}, "on_each_pair's_order": {"agree": 15, "disagree": 0}, "mean_difference": -2.27, "mean_absolute_difference_as_percent_of_the_mean_size": 1.3, "mean_absolute_difference_in_changes_between_members_as_percent_of_their_mean_size": 2.7}, "PBEsol against r²SCAN+rVV10": {"on_each_member's_sign": {"agree": 5, "disagree": 0}, "on_each_pair's_order": {"agree": 10, "disagree": 0}, "mean_difference": -31.8, "mean_absolute_difference_as_percent_of_the_mean_size": 17.0, "mean_absolute_difference_in_changes_between_members_as_percent_of_their_mean_size": 2.4}, "LDA against r²SCAN+rVV10": {"on_each_member's_sign": {"agree": 5, "disagree": 0}, "on_each_pair's_order": {"agree": 10, "disagree": 0}, "mean_difference": -32.9, "mean_absolute_difference_as_percent_of_the_mean_size": 17.6, "mean_absolute_difference_in_changes_between_members_as_percent_of_their_mean_size": 5.4}}}, {"quantity": "the barrier on the lowest free path found, in meV per formula unit", "methods_and_checks": ["DFT, from structures that the learned potential PET-MAD proposed. Each semilocal functional has its own relaxations, and any other method is a single point on those of r²SCAN+rVV10. A barrier is its top over the starting state, so it leaves out the larger climb from any lower structure on the way. On a free path the rows of atoms needn't reverse in step, so its barrier depends on the cell's size. The main method is r²SCAN+rVV10. The other methods have only the saddle that is highest in the main one. Barriers have no measured values. The nearest checks against measurements follow, for r²SCAN+rVV10. The steepest slope of a uniform reversal's energy against its polarisation, in stress-free cells, against alloy films' coercive fields: 4.0 times as large on 9 values (mark 50%). This missed our marks. In clamped AlScN it's 6 times. Films switch by nuclei and moving walls. That slope's relative changes, against those of coercive fields: the changes are 39% off; 12 of 14 go the right way. This met our marks."], "members": [{"member": "n = 0 (Al48N48)", "r²SCAN+rVV10": 95.0, "r²SCAN": 91.4, "PBEsol": 92.5, "LDA": 96.0, "HSE06": 92.0}, {"member": "n = 2 (Al44Be2Hf2N48)", "r²SCAN+rVV10": 83.6, "r²SCAN": 80.3, "PBEsol": 81.5, "LDA": 84.6, "HSE06": 80.2}, {"member": "n = 4 (Al40Be4Hf4N48)", "r²SCAN+rVV10": 74.3, "r²SCAN": 69.8, "PBEsol": 74.3, "LDA": 77.6, "HSE06": 69.4}, {"member": "n = 6 (Al36Be6Hf6N48)", "r²SCAN+rVV10": 60.5, "r²SCAN": 56.4, "PBEsol": 60.2, "LDA": 63.2, "HSE06": 56.4}, {"member": "n = 8 (Al32Be8Hf8N48)", "r²SCAN+rVV10": 41.7, "r²SCAN": 39.0, "PBEsol": 41.6, "LDA": 43.7, "HSE06": 37.3}, {"member": "n = 12 (Al24Be12Hf12N48)", "note": "The wurtzite phase isn't kept in PBEsol and LDA.", "r²SCAN+rVV10": 51.6, "r²SCAN": 49.8, "HSE06": 48.1}], "agreement": {"margin": 2.0, "all methods": {"on_each_member's_sign": {"agree": 6, "disagree": 0}, "on_each_pair's_order": {"agree": 15, "disagree": 0}}, "r²SCAN against r²SCAN+rVV10": {"on_each_member's_sign": {"agree": 6, "disagree": 0}, "on_each_pair's_order": {"agree": 15, "disagree": 0}, "mean_difference": -3.33, "mean_absolute_difference_as_percent_of_the_mean_size": 4.9, "mean_absolute_difference_in_changes_between_members_as_percent_of_their_mean_size": 4.8}, "HSE06 against r²SCAN+rVV10": {"on_each_member's_sign": {"agree": 6, "disagree": 0}, "on_each_pair's_order": {"agree": 15, "disagree": 0}, "mean_difference": -3.88, "mean_absolute_difference_as_percent_of_the_mean_size": 5.7, "mean_absolute_difference_in_changes_between_members_as_percent_of_their_mean_size": 3.5}, "PBEsol against r²SCAN+rVV10": {"on_each_member's_sign": {"agree": 5, "disagree": 0}, "on_each_pair's_order": {"agree": 10, "disagree": 0}, "mean_difference": -1.0, "mean_absolute_difference_as_percent_of_the_mean_size": 1.4, "mean_absolute_difference_in_changes_between_members_as_percent_of_their_mean_size": 5.4}, "LDA against r²SCAN+rVV10": {"on_each_member's_sign": {"agree": 5, "disagree": 0}, "on_each_pair's_order": {"agree": 10, "disagree": 0}, "mean_difference": 2.0, "mean_absolute_difference_as_percent_of_the_mean_size": 2.8, "mean_absolute_difference_in_changes_between_members_as_percent_of_their_mean_size": 4.9}}}, {"quantity": "the polarisation that reverses by the layered hexagonal structure, in μC/cm²", "methods_and_checks": ["DFT, from structures that the learned potential PET-MAD proposed. Each semilocal functional has its own relaxations, and any other method is a single point on those of r²SCAN+rVV10. The nearest checks against measurements follow, for r²SCAN+rVV10. The polarisation, against the remanent one of AlScN, AlBN, AlYN, AlGdN, GaScN and ZnMgO films: 7% off on 15 values (mark 10%); the changes are 37% off; 6 of 6 go the right way. This met our marks."], "members": [{"member": "n = 0 (Al48N48)", "r²SCAN+rVV10": 135.0, "r²SCAN": 134.7, "PBEsol": 133.8, "LDA": 136.0}, {"member": "n = 2 (Al44Be2Hf2N48)", "r²SCAN+rVV10": 132.5, "r²SCAN": 132.3, "PBEsol": 131.3, "LDA": 133.4}, {"member": "n = 4 (Al40Be4Hf4N48)", "r²SCAN+rVV10": 126.8, "r²SCAN": 126.7, "PBEsol": 125.7, "LDA": 127.6}, {"member": "n = 6 (Al36Be6Hf6N48)", "r²SCAN+rVV10": 121.8, "r²SCAN": 121.5, "PBEsol": 120.7, "LDA": 122.4}, {"member": "n = 8 (Al32Be8Hf8N48)", "r²SCAN+rVV10": 119.5, "r²SCAN": 119.7, "PBEsol": 117.8, "LDA": 119.2}, {"member": "n = 12 (Al24Be12Hf12N48)", "note": "The wurtzite phase isn't kept in PBEsol and LDA.", "r²SCAN+rVV10": 105.5, "r²SCAN": 106.0}], "agreement": {"margin": 0.3, "all methods": {"on_each_member's_sign": {"agree": 6, "disagree": 0}, "on_each_pair's_order": {"agree": 15, "disagree": 0}}, "r²SCAN against r²SCAN+rVV10": {"on_each_member's_sign": {"agree": 6, "disagree": 0}, "on_each_pair's_order": {"agree": 15, "disagree": 0}, "mean_difference": -0.0333, "mean_absolute_difference_as_percent_of_the_mean_size": 0.2, "mean_absolute_difference_in_changes_between_members_as_percent_of_their_mean_size": 2.9}, "PBEsol against r²SCAN+rVV10": {"on_each_member's_sign": {"agree": 5, "disagree": 0}, "on_each_pair's_order": {"agree": 10, "disagree": 0}, "mean_difference": -1.26, "mean_absolute_difference_as_percent_of_the_mean_size": 1.0, "mean_absolute_difference_in_changes_between_members_as_percent_of_their_mean_size": 3.1}, "LDA against r²SCAN+rVV10": {"on_each_member's_sign": {"agree": 5, "disagree": 0}, "on_each_pair's_order": {"agree": 10, "disagree": 0}, "mean_difference": 0.6, "mean_absolute_difference_as_percent_of_the_mean_size": 0.6, "mean_absolute_difference_in_changes_between_members_as_percent_of_their_mean_size": 7.0}}}]}